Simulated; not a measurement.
{"what": "Decomposition of Ru(EtCp)2 in the gas", "formula": "RuC14H18", "abbreviations": {"EtCp": "ethylcyclopentadienyl, C7H9"}, "about": "The first step by which one uncharged molecule falls into two, in the gas, which competes with atomic layer deposition. Routes of several steps, chains of radicals, reactions between molecules and those on surfaces weren't searched, and any of them can be far faster. The molecule is a precursor, a co-reactant or a possible by-product of a cycle that deposits a conductor, and may never have been made. Formulas show which atoms are joined, and no multiple bonds.", "method": {"program": "The DFT code, in Gaussian basis sets, with all electrons and scalar relativity (X2C), but for the values that are marked as in plane waves.", "search": "The learned potential OrbMol-v2 searched each species' shapes, conformers and spins. It also ranked the breaking of every bond outside a ring, and the usual eliminations, in which an atom or group moves through a ring of up to six to another that then leaves. It sought the saddles of up to six with low products. DFT followed the loss of each ligand from a metal, and what the potential found likeliest of the rest. Retro-ene steps, those that break two bonds of a ring, and most within one alkyl group weren't searched.", "structures": "The lowest few forms of each low spin, and the saddles, were relaxed in PBE0-D3(BJ), which also gave the harmonic vibrations. That used x2c-TZVPPall on C and H, and the energies' basis on other atoms.", "energies": "Single points on those structures, each with a search for lower electronic states, in x2c-TZVPPall (quadruple zeta from K on) with added diffuse functions, and with no counterpoise correction. Open shells are unrestricted, and so is a singlet where that lowers it. Each species has the spin that is lowest in ωB97M-V, which is the main method, and a saddle has the molecule's. ωB97M(2) is a double hybrid, which can fail badly for a partly filled d shell.", "CCSD(T)": "On restricted Hartree–Fock orbitals, in x2c-TZVPPall, plus MP2's change on going to x2c-QZVPPall with added diffuse functions. Hf to Hg instead have cc-pwCVTZ-PP and cc-pwCVQZ-PP, with core potentials. The valence is correlated, with any shells just under it. It isn't extrapolated to a complete basis.", "plane_waves": "Four functionals that are used on metals' surfaces are shown for comparison, and enter no rate. They are PAW single points on the same structures and spins, with 10 Å or more between periodic images, and cutoffs centred on 510 or 570 eV. RPBE has no dispersion, and optB88-vdW is close kin to rev-vdW-DF2, so their agreement shows little.", "thermal_terms": "An ideal gas of rigid rotors with unscaled harmonic vibrations, in one conformer. The entropy of modes under about 100 cm⁻¹ is damped by Grimme's formula. All the methods share these terms, and the spin–orbit shift.", "charges_and_bond_orders": "Intrinsic charges come from the DFT code's own form of intrinsic atomic orbitals, and bond orders are Wiberg–Mayer indices in similar orbitals.", "rates": "A channel with a saddle has transition-state theory's rate, with no tunnelling. One without is a rough ceiling, as no path was calculated: the equilibrium constant, times the rate at which its products would rejoin at every collision of hard spheres 5 Å across. That ceiling and kT/h cap every channel. A barrier to rejoining, a change of spin or the need to line up can make the real rate lower by powers of ten. Each is then slowed to 100 Pa of N2 by Lindemann and Hinshelwood's formula, with strong collisions and harmonic states. They're forward rates alone, and an error of 10 kJ/mol changes one 8-fold at 300 °C. The shared entropies' error can be tenfold too, and isn't in the spread."}, "check_against_measurements": "On 36 measured main-group bond enthalpies (nearly all to H, halogens or alkyls, and none of them to Ga or In), ωB97M-V is off by a mean of 10 kJ/mol (3.1%), and passes the marks that were set beforehand. On 30 measured transition metals' bond enthalpies (nearly all to F, Cl or methyl, and none of them to Zr or Hf), ωB97M-V is off by a mean of 18 kJ/mol (4.8%), and passes the marks that were set beforehand. Those had too few cases like this molecule's fastest channel to check it. Against 5 measured rates of silanes' and aluminium alkyls' eliminations at high pressure, the rates were off by a mean factor of 18.1 in ωB97M-V, 19.8 in PBE0-D3(BJ) and 86.0 in r²SCAN-D4. As free-energy barriers, in ωB97M-V, 8 differences between them of over 0.2 eV (0.68 on average) were 29% off, and 100% had the right sign. So ωB97M-V missed our pass mark (tenfold, with differences under 50% off and 85% right in sign). No transition metal's rate was checked, nor the slowing at low pressure.", "searched": {"starts_of_the_molecule": 50, "channels_ranked_by_the_learned_potential": 29, "saddles_sought": 0, "saddles_that_it_found": 0}, "doubts": ["Some of these results are doubtful; see the notes after them."], "channels": [{"reaction": "Ru(EtCp)2 → Ru(cyclo[C(CH2)CHCHCHCH])(EtCp) + CH3", "how": "a covalent bond breaks", "products_less_the_molecule": {"enthalpy_at_298_K_kJ_per_mol": {"ωB97M-V": 342.2, "PBE0-D3(BJ)": 328.5, "r²SCAN-D4": 297.1, "ωB97M(2)": 344.7, "CCSD(T)": 337.5}, "agreement": "They agree on its sign, and span 48 kJ/mol, or 14% of ωB97M-V's.", "the_same_in_plane_waves": {"rev-vdW-DF2": 320.3, "r²SCAN+rVV10": 299.2, "optB88-vdW": 312.4, "RPBE": 284.2}, "PBE0-D3(BJ)_entropy_at_298_K_and_1_bar_J_per_mol_K": 178}, "ceiling_on_the_forward_rate_at_300_°C": {"log10_per_s_in_100_Pa_of_N2": {"ωB97M-V": -11.7, "PBE0-D3(BJ)": -10.4, "r²SCAN-D4": -7.5, "ωB97M(2)": -11.9, "CCSD(T)": -11.2}, "in_ωB97M-V": {"at_high_pressure": {"log10_per_s": -11.7, "Arrhenius_energy_kJ_per_mol": 346, "log10_of_the_prefactor_per_s": 19.9}, "log10_of_the_share_of_10_Pa_of_this_reactant_that_this_step_alone_would_split_at_equilibrium": -8.8}}}, {"reaction": "Ru(EtCp)2 → Ru(EtCp) + EtCp", "how": "a ligand leaves the metal", "products_less_the_molecule": {"enthalpy_at_298_K_kJ_per_mol": {"ωB97M-V": 577.3, "PBE0-D3(BJ)": 571.4, "r²SCAN-D4": 567.1, "ωB97M(2)": 628.7, "CCSD(T)": 611.4}, "agreement": "They agree on its sign, and span 62 kJ/mol, or 11% of ωB97M-V's.", "the_same_in_plane_waves": {"rev-vdW-DF2": 569.3, "r²SCAN+rVV10": 576.4, "optB88-vdW": 556.3, "RPBE": 484.4}, "spin–orbit_shift_within_those_kJ_per_mol (self-consistent two-component PBE0's)": -1.5, "PBE0-D3(BJ)_entropy_at_298_K_and_1_bar_J_per_mol_K": 237}, "ceiling_on_the_forward_rate_at_300_°C": {"log10_per_s_in_100_Pa_of_N2": {"ωB97M-V": -30.4, "PBE0-D3(BJ)": -29.8, "r²SCAN-D4": -29.4, "ωB97M(2)": -35.1, "CCSD(T)": -33.5}, "in_ωB97M-V": {"at_high_pressure": {"log10_per_s": -30.4, "Arrhenius_energy_kJ_per_mol": 578, "log10_of_the_prefactor_per_s": 22.3}, "log10_of_the_share_of_10_Pa_of_this_reactant_that_this_step_alone_would_split_at_equilibrium": -18.0}}}], "these_channels_together": {"conditions": "10 Pa of the vapour in 100 Pa of N2. In ωB97M-V at 300 °C the fastest is Ru(EtCp)2 → Ru(cyclo[C(CH2)CHCHCHCH])(EtCp) + CH3, which has only a ceiling. It's for single molecules, with no oligomer counted.", "fastest_of_them_at_300_°C": "the same in every method", "log10_of_the_ceiling_on_the_forward_rate_per_s": {"100 °C": {"ωB97M-V": -28.5, "PBE0-D3(BJ)": -26.6, "r²SCAN-D4": -22.2, "ωB97M(2)": -28.8, "CCSD(T)": -27.8}, "200 °C": {"ωB97M-V": -18.3, "PBE0-D3(BJ)": -16.8, "r²SCAN-D4": -13.3, "ωB97M(2)": -18.6, "CCSD(T)": -17.8}, "300 °C": {"ωB97M-V": -11.7, "PBE0-D3(BJ)": -10.4, "r²SCAN-D4": -7.5, "ωB97M(2)": -11.9, "CCSD(T)": -11.2}, "400 °C": {"ωB97M-V": -7.0, "PBE0-D3(BJ)": -5.9, "r²SCAN-D4": -3.5, "ωB97M(2)": -7.2, "CCSD(T)": -6.6}}, "spread_across_methods_in_powers_of_ten": {"100 °C": 6.7, "200 °C": 5.2, "300 °C": 4.3, "400 °C": 3.7}, "°C_at_which_the_ceiling_on_the_forward_rate_reaches_0.01_per_s": {"ωB97M-V": 555, "PBE0-D3(BJ)": 520, "r²SCAN-D4": 445, "ωB97M(2)": 560, "CCSD(T)": 540}, "°C_at_which_Ru(EtCp)2 → Ru(cyclo[C(CH2)CHCHCHCH])(EtCp) + CH3_alone_would_split_1%_of_10_Pa_of_its_reactant_at_equilibrium": {"ωB97M-V": 730, "PBE0-D3(BJ)": 690, "r²SCAN-D4": 600, "ωB97M(2)": 735, "CCSD(T)": 715}}, "species": [{"species": "Ru(EtCp)2", "spin_in_ωB97M-V": "singlet", "spins_relaxed_in_DFT": ["singlet"], "in_PBE0-D3(BJ)": {"ligands": [{"ligand": "EtCp", "count": 2, "distances_Å": {"Ru–C": [2.168, 2.169, 2.169, 2.169, 2.179]}, "summed_bond_order": 1.71, "intrinsic_charge_e": -0.29}], "centre's_charge_e": {"intrinsic": 0.58, "Bader": 0.61}, "dipole_moment_D": 0.11, "highest_filled_level_eV": -5.91, "orbital_gap_eV": 5.73, "zero_point_energy_kJ_per_mol": 741.9, "entropy_at_298_K_J_per_mol_K": 490, "atoms_Å": "Ru 0.000 0.000 0.000; C -1.198 -2.120 2.892; H -1.637 -3.024 3.317; H -1.101 -1.391 3.699; H -1.892 -1.709 2.157; C 0.144 -2.419 2.248; H 0.028 -3.201 1.494; H 0.826 -2.826 3.005; C 0.797 -1.237 1.608; C 1.682 -1.277 0.490; H 1.949 -2.165 -0.063; C 2.156 0.040 0.234; H 2.843 0.329 -0.546; C 1.566 0.908 1.195; H 1.731 1.971 1.275; C 0.730 0.122 2.039; H 0.148 0.494 2.867; C -1.461 3.403 0.757; H -1.399 4.489 0.848; H -0.693 2.957 1.390; H -2.433 3.096 1.149; C -1.282 2.968 -0.687; H -0.333 3.349 -1.073; H -2.066 3.425 -1.303; C -1.318 1.489 -0.893; C -0.637 0.773 -1.923; H 0.030 1.211 -2.650; C -0.990 -0.603 -1.833; H -0.638 -1.393 -2.479; C -1.895 -0.750 -0.745; H -2.353 -1.671 -0.421; C -2.095 0.536 -0.167; H -2.731 0.753 0.677"}}, {"species": "Ru(EtCp)", "spin_in_ωB97M-V": "doublet", "spins_relaxed_in_DFT": ["doublet", "quartet", "sextet"], "other_low_spins'_electronic_energies_over_it_kJ_per_mol": {"quartet": {"ωB97M-V": 28.9, "PBE0-D3(BJ)": 29.6, "r²SCAN-D4": 30.7, "ωB97M(2)": 55.8}}, "in_PBE0-D3(BJ)": {"ligands": [{"ligand": "EtCp", "count": 1, "distances_Å": {"Ru–C": [2.088, 2.118, 2.119, 2.162, 2.163]}, "summed_bond_order": 2.38, "intrinsic_charge_e": -0.33}], "centre's_charge_e": {"intrinsic": 0.33, "Bader": 0.31}, "atoms_Å": "Ru 0.000 0.000 0.000; C -3.807 1.996 1.426; H -4.875 1.772 1.385; H -3.521 2.100 2.474; H -3.643 2.960 0.940; C -2.990 0.900 0.747; H -3.186 -0.060 1.233; H -3.308 0.796 -0.295; C -1.527 1.185 0.789; C -0.642 0.855 1.880; H -0.917 0.329 2.781; C 0.647 1.322 1.524; H 1.549 1.213 2.108; C 0.545 2.031 0.264; H 1.360 2.532 -0.237; C -0.806 2.000 -0.158; H -1.224 2.472 -1.034"}}, {"species": "EtCp", "spin_in_ωB97M-V": "doublet", "in_PBE0-D3(BJ)": {"bond_lengths_Å": {"C–H": [1.08, 1.09, 1.1], "C–C": [1.35, 1.39, 1.4, 1.46, 1.48, 1.52]}, "atoms_Å": "C 0.000 0.000 0.000; H -0.843 0.594 -0.357; H 0.036 -0.917 -0.590; H 0.913 0.562 -0.199; C -0.134 -0.306 1.480; H -0.119 0.625 2.061; H 0.746 -0.861 1.832; C -1.345 -1.070 1.862; C -1.663 -1.466 3.232; H -1.051 -1.243 4.094; C -2.834 -2.144 3.212; H -3.352 -2.575 4.056; C -3.292 -2.197 1.829; H -4.203 -2.675 1.494; C -2.373 -1.539 1.029; H -2.433 -1.409 -0.040"}}, {"species": "Ru(cyclo[C(CH2)CHCHCHCH])(EtCp)", "spin_in_ωB97M-V": "doublet", "spins_relaxed_in_DFT": ["doublet"], "in_PBE0-D3(BJ)": {"ligands": [{"ligand": "cyclo[C(CH2)CHCHCHCH]", "count": 1, "distances_Å": {"Ru–C": [2.168, 2.168, 2.169, 2.17, 2.225]}, "summed_bond_order": 1.68, "intrinsic_charge_e": -0.33}, {"ligand": "EtCp", "count": 1, "distances_Å": {"Ru–C": [2.169, 2.169, 2.17, 2.174, 2.191]}, "summed_bond_order": 1.7, "intrinsic_charge_e": -0.26}], "centre's_charge_e": {"intrinsic": 0.59, "Bader": 0.62}, "atoms_Å": "Ru 0.000 0.000 0.000; C 0.258 -2.573 1.960; H 0.386 -3.522 1.459; H -0.388 -2.531 2.825; C 0.887 -1.410 1.475; C 1.716 -1.294 0.302; H 1.991 -2.111 -0.346; C 2.161 0.049 0.187; H 2.825 0.435 -0.570; C 1.580 0.799 1.250; H 1.729 1.851 1.438; C 0.777 -0.081 2.022; H 0.216 0.180 2.906; C -1.929 -3.172 -1.073; H -2.451 -4.086 -0.784; H -0.903 -3.234 -0.709; H -1.900 -3.142 -2.164; C -2.624 -1.950 -0.502; H -2.722 -2.053 0.582; H -3.646 -1.894 -0.897; C -1.932 -0.659 -0.796; C -2.095 0.558 -0.068; H -2.716 0.685 0.806; C -1.321 1.574 -0.698; H -1.247 2.603 -0.385; C -0.662 0.987 -1.815; H -0.001 1.493 -2.500; C -1.037 -0.386 -1.872; H -0.703 -1.097 -2.611"}}, {"species": "CH3", "spin_in_ωB97M-V": "doublet", "in_PBE0-D3(BJ)": {"bond_lengths_Å": {"C–H": [1.08]}, "atoms_Å": "C 0.000 0.000 0.000; H 0.208 0.568 0.894; H -0.318 -1.029 0.076; H 0.110 0.460 -0.970"}}], "relaxed_again_in_plane_waves": {"method": "From the same search, relaxed in rev-vdW-DF2 with the spin held, and with vibrations by finite differences. Its entropy is harmonic, at 1 bar, with softer modes raised to 50 cm⁻¹.", "species": [{"species": "Ru(EtCp)2", "in_rev-vdW-DF2": {"spin": "singlet", "entropy_at_298_K_J_per_mol_K": 504, "wavenumbers_cm⁻¹_(imaginary_as_negative)": "22 68 75 85 114 156 179 218 218 248 281 330 357 377 399 402 425 432 467 571 577 591 596 625 627 768 769 780 788 796 808 809 816 829 834 861 863 888 891 964 966 1002 1008 1027 1030 1037 1038 1042 1044 1059 1060 1190 1192 1214 1215 1250 1250 1302 1305 1341 1353 1356 1358 1364 1371 1380 1382 1427 1427 1442 1442 1452 1453 1460 1462 2902 2903 2946 2947 2953 2954 3010 3011 3017 3018 3121 3121 3125 3126 3134 3135 3143 3144"}}]}, "notes_on_the_results": {"doubts": ["ωB97M-V's energy of Ru(EtCp)2 → Ru(EtCp) + EtCp is 34 kJ/mol below CCSD(T)'s 630 (both electronic), so the main value is unsure.", "The energy of Ru(EtCp)2 → Ru(EtCp) + EtCp by ωB97M(2) lies 51 kJ/mol outside the other functionals' 586 to 596 (all electronic). Either side may be wrong."]}, "run_times": ["search over shapes, conformers and spins, with the learned potential OrbMol-v2, 2 runs (29 to 33 atoms): 153 to 321 s each on 16 vCPUs (AMD EPYC, Intel Xeon).", "rev-vdW-DF2 relaxations and vibrations in plane waves, in the DFT code (33 atoms): 2,463 s on 16 vCPUs (AMD EPYC).", "single points in four functionals in plane waves, in the DFT code, 3 runs (29 to 33 atoms): 109 to 126 s each on 16 vCPUs (AMD EPYC).", "PBE0-D3(BJ) relaxations and vibrations, in the DFT code, 2 runs (29 to 33 atoms): 496 to 802 s each on 16 vCPUs (AMD EPYC).", "single points in four functionals, with PBE0's charges and bond orders, in the DFT code, 2 runs (29 to 33 atoms): 192 to 316 s each on 16 vCPUs (AMD EPYC).", "survey of the ways to fall apart, with the learned potential OrbMol-v2 (33 atoms): 136 s on 16 vCPUs (AMD EPYC).", "PBE0 single points without and with spin–orbit coupling, in the DFT code (33 atoms): 21 s on 16 vCPUs (AMD EPYC).", "CCSD(T) in a triple-zeta basis, and MP2 in a quadruple-zeta one, in the DFT code, 2 runs (29 to 33 atoms): 137 to 432 s each on one H200.", "search over shapes, conformers and spins, with the learned potential OrbMol-v2, 3 runs (4 to 17 atoms): 16 to 211 s each on 4 vCPUs (AMD EPYC).", "PBE0-D3(BJ) relaxations and vibrations, in the DFT code, 2 runs (16 to 17 atoms): 66 to 1,258 s each on 8 vCPUs (AMD EPYC).", "single points in four functionals, with PBE0's charges and bond orders, in the DFT code, 3 runs (16 to 17 atoms): 60 to 373 s each on 8 vCPUs (AMD EPYC).", "PBE0 single points without and with spin–orbit coupling, in the DFT code, 2 runs (17 to 29 atoms): 104 to 235 s each on 8 vCPUs (AMD EPYC).", "CCSD(T) in a triple-zeta basis, and MP2 in a quadruple-zeta one, in the DFT code, in which at least one calculation stopped for want of memory (17 atoms): 887 s on 16 vCPUs (AMD EPYC).", "CCSD(T) in a triple-zeta basis, and MP2 in a quadruple-zeta one, in the DFT code (17 atoms): 2,584 s on 32 vCPUs (AMD EPYC).", "single points in four functionals in plane waves, in the DFT code, 3 runs (4 to 17 atoms): 67 to 212 s each on 8 vCPUs (AMD EPYC).", "PBE0 single points without and with spin–orbit coupling, in the DFT code, 2 runs (4 to 16 atoms): 3 to 35 s each on 4 vCPUs (AMD EPYC).", "CCSD(T) in a triple-zeta basis, and MP2 in a quadruple-zeta one, in the DFT code (16 atoms): 427 s on 16 vCPUs (AMD EPYC).", "PBE0-D3(BJ) relaxations and vibrations, in the DFT code (4 atoms): 8 s on 4 vCPUs (AMD EPYC).", "single points in four functionals, with PBE0's charges and bond orders, in the DFT code (4 atoms): 8 s on 4 vCPUs (AMD EPYC).", "CCSD(T) in a triple-zeta basis, and MP2 in a quadruple-zeta one, in the DFT code (4 atoms): 4 s on 4 vCPUs (AMD EPYC)."]}